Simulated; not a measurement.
{"material": "amorphous SiO₂/largely crystalline HfO₂ with an oxide layer of 50% Po and 50% Th", "family": "dipole layers between amorphous silica and largely crystalline hafnia", "design": {"dopant": "Th", "codopant": "Po", "share": 50}, "added_cations_1e14_per_cm2": {"Po": 3.63, "Th": 3.63}, "method": "Learned potentials made this structure. NEP89 quenched the two films, and PET-MAD relaxed them, and then, with every mass set to 25 u, melted the middle of the stack at 5000 K, held it at 3200 K for 4.5 ps, cooled it to 1400 K in 9 ps and then to 100 K, and relaxed it. r²SCAN at 500 eV (PAW, Γ point, dipole correction) then relaxed it for up to 12 steps, towards 0.12 eV/Å. Atoms tagged 0 stayed where the potentials put them, and those tagged 2 moved as one body. The undoped stacks' and crystalline oxides' values were calculated beforehand in the DFT code, with the same PAW files. A threshold shift is the vacuum step of a blank, which is the same stack with a layer of HfO₂, less this stack's.", "check_against_measurements": "This method missed its check: for six elements, differences between mean shifts were 0.32 V off, where 0.25 was allowed and predicting no change gives 0.44. That supports a large change's direction, and not its size. The other quantities are unchecked. No measured shift was compared for Po. No measured shift was compared for Th.", "limits": "There is no silicon channel, gate metal or fixed charge, and the layer was put at the interface by hand. The potentials have no explicit long-range electrostatics. PET-MAD's energies favour large dipoles more than r²SCAN's do, so it probably exaggerates differences between layers. The slab's free faces can set its gap. The melt's height is fixed by an assumed volume for each oxide, which the added thickness mostly repeats.", "note": "This is one small glass. Its step scatters from glass to glass by 0.6 to 1.2 V, depending on the layer, so only the mean of many is a prediction. A state's shares are as the DFT code divides it among the atoms, and another division would give other shares.", "zero_of_the_shifts": "The blank only adds HfO₂ to HfO₂, which should shift nothing, yet its vacuum step lies 0.26 ± 0.05 V from that of the stack with no layer, for an unknown cause. So the zero of these shifts is unsure by about that much, and those from the blank were mostly more negative than the measured ones.", "threshold_shift_of_all_cells_V": {"mean": -0.834, "standard_error": 0.07, "cells": 127, "mean_from_the_stack_with_no_layer": -0.569}, "r2SCAN": {"vacuum_step_hafnia_less_silica_eV": -0.584, "slab_gap_eV": 2.963, "highest_filled_state_shares": {"Si": 0.0, "O": 0.95, "Hf": 0.05, "Th": 0.0, "Po": 0.0}, "lowest_empty_state_shares": {"Si": 0.03, "O": 0.47, "Hf": 0.01, "Th": 0.01, "Po": 0.49}, "threshold_shift_V": -1.818, "largest_force_left_eV_per_angstrom": 0.032, "dopants": {"Po": {"effective_coordination_number": 4.17, "oxygen_bond_angstrom": 2.124, "share_of_its_oxygens_on_Si": 0.57, "share_of_its_oxygens_on_Hf": 0.29}, "Th": {"effective_coordination_number": 6.04, "oxygen_bond_angstrom": 2.378, "share_of_its_oxygens_on_Si": 0.57, "share_of_its_oxygens_on_Hf": 0.48}}, "Si_O_Si_bridges": 36, "oxygens_on_one_Si": 24, "O_O_bonds": 0}, "structure_from_the_learned_potentials": {"cell_angstrom": [10.5, 10.5, 29.0], "elements": "Si O O O O O Si Si Si O O Si O O O O Si O Si O O Si Si O O O Si O O Si O O Si Si O Si O Si O O Si Si Si O O O O O Si O O O O O O O O O Si O O O Si O Si O Si O O O Si O Hf Hf Hf O O O O O O O O O O O O Hf Hf Hf O O Hf Hf Hf O Hf Hf O Hf Hf O O O O O Hf O O O Hf Hf O Hf O O O Hf O Hf O O O O O O O O Hf O O O O O O Hf Hf Hf O Hf O O O O Th Po O O O Th O Th Po Th O O Po O O O O O O O O O Po O", "tags": "111000101110100101011000000101000111100011001001010100101011011010010101222211222112211111121122212121211122111121112212211112222212212122211122111111111111111111111111", "positions_angstrom": [[9.892, 6.46, 10.702], [9.012, 5.457, 9.748], [7.487, 9.471, 9.648], [1.648, 9.165, 5.452], [3.771, 7.743, 5.074], [7.476, 1.032, 5.715], [9.961, 2.492, 13.734], [8.667, 5.42, 8.129], [6.77, 8.061, 16.81], [8.638, 3.465, 13.733], [7.174, 5.259, 12.389], [5.131, 8.196, 5.861], [5.236, 10.477, 12.668], [7.151, 5.95, 8.009], [3.136, 3.356, 7.018], [9.963, 6.143, 12.334], [9.757, 3.975, 6.106], [6.517, 1.332, 14.509], [4.71, 3.02, 6.99], [3.996, 1.586, 10.795], [2.06, 4.45, 9.058], [0.182, 9.459, 6.068], [2.316, 7.725, 5.771], [6.136, 0.165, 7.738], [9.752, 8.157, 5.731], [8.655, 4.036, 7.295], [6.038, 0.501, 6.178], [2.845, 9.946, 12.031], [9.465, 2.635, 5.301], [2.32, 5.684, 10.083], [4.958, 1.707, 6.052], [1.26, 6.576, 5.352], [10.224, 6.617, 5.916], [4.206, 0.06, 11.399], [4.226, 9.33, 18.283], [5.25, 2.43, 10.112], [3.493, 3.957, 15.675], [5.891, 5.716, 7.02], [1.317, 1.88, 8.319], [0.708, 3.971, 6.823], [6.217, 10.417, 9.33], [3.227, 2.88, 16.875], [0.189, 0.71, 8.478], [9.818, 6.382, 7.488], [1.305, 7.987, 12.556], [0.458, 9.828, 7.644], [9.933, 0.17, 5.352], [6.481, 1.338, 10.105], [9.016, 1.282, 6.069], [0.23, 2.87, 15.149], [6.062, 6.858, 5.846], [10.409, 0.334, 10.015], [9.345, 1.273, 7.689], [4.539, 5.926, 7.911], [3.321, 6.982, 9.712], [2.402, 7.455, 7.381], [9.352, 7.977, 10.534], [9.585, 5.311, 5.178], [5.013, 0.831, 14.044], [6.013, 6.736, 17.525], [4.741, 8.423, 7.432], [3.129, 8.454, 14.428], [2.161, 9.156, 13.302], [5.104, 2.772, 8.534], [0.623, 6.761, 13.382], [5.697, 9.625, 5.355], [1.774, 3.389, 7.888], [9.438, 9.643, 19.449], [5.662, 4.224, 6.42], [2.977, 5.018, 11.39], [3.788, 7.325, 8.188], [10.347, 7.471, 14.635], [4.505, 4.56, 23.486], [8.005, 9.812, 23.504], [6.255, 1.896, 22.389], [8.005, 0.78, 22.112], [6.145, 2.097, 20.282], [2.65, 7.435, 20.041], [6.257, 8.518, 23.873], [4.506, 3.307, 21.901], [8.009, 8.562, 21.918], [0.193, 2.098, 17.927], [9.501, 0.954, 13.574], [6.253, 5.707, 23.918], [6.252, 0.461, 23.925], [4.533, 5.018, 13.416], [7.979, 1.328, 18.438], [9.661, 9.774, 14.691], [4.522, 7.53, 19.057], [8.079, 8.127, 19.683], [3.34, 7.07, 17.252], [4.505, 0.78, 22.104], [7.401, 5.083, 17.354], [2.066, 5.806, 18.469], [4.505, 9.814, 23.501], [1.005, 0.781, 22.104], [1.005, 4.561, 23.491], [7.954, 2.89, 19.726], [4.507, 8.56, 21.917], [9.816, 0.322, 17.864], [8.004, 4.56, 23.489], [2.549, 1.47, 16.488], [2.755, 0.464, 23.922], [9.773, 2.114, 20.338], [9.083, 5.269, 16.123], [2.152, 3.667, 17.867], [2.757, 7.15, 22.398], [9.752, 3.268, 23.864], [4.058, 2.055, 13.634], [1.181, 10.056, 14.231], [4.654, 3.426, 19.696], [10.002, 7.089, 16.689], [9.758, 8.52, 23.874], [1.044, 2.909, 19.696], [8.899, 3.964, 18.257], [3.95, 5.298, 19.236], [8.006, 6.035, 22.106], [9.754, 1.898, 22.393], [9.788, 7.338, 20.378], [9.757, 7.151, 22.399], [2.757, 5.709, 23.919], [4.572, 0.216, 15.48], [8.49, 6.828, 18.142], [4.567, 2.536, 17.8], [2.885, 2.344, 20.228], [2.756, 3.268, 23.856], [1.0, 3.308, 21.907], [9.756, 0.463, 23.926], [2.755, 1.897, 22.387], [8.005, 3.308, 21.904], [6.232, 7.424, 20.203], [9.755, 5.708, 23.919], [1.007, 6.033, 22.105], [8.515, 8.91, 13.17], [1.006, 8.559, 21.917], [10.445, 3.874, 16.838], [1.005, 9.815, 23.5], [6.256, 7.151, 22.397], [6.254, 3.266, 23.858], [0.834, 8.655, 19.82], [0.039, 9.286, 16.548], [8.613, 0.341, 16.139], [4.506, 6.033, 22.1], [2.755, 8.521, 23.871], [6.462, 0.893, 16.884], [8.89, 9.845, 11.13], [0.98, 5.596, 16.703], [8.13, 7.969, 15.866], [1.331, 10.198, 18.637], [2.512, 3.634, 13.416], [6.988, 3.21, 16.306], [2.692, 9.78, 16.697], [6.689, 3.544, 14.255], [4.301, 6.63, 15.218], [6.568, 5.551, 15.282], [5.627, 8.421, 15.746], [5.278, 5.696, 11.653], [0.789, 7.463, 18.242], [5.567, 3.699, 11.013], [0.908, 6.399, 10.233], [1.714, 5.717, 13.912], [4.886, 9.782, 10.101], [7.07, 9.159, 17.986], [0.738, 4.806, 19.553], [6.52, 4.288, 19.057], [0.554, 2.929, 12.636], [7.713, 6.873, 13.75], [5.8, 7.363, 13.207]]}, "structure_after_r2SCAN": {"cell_angstrom": [10.5, 10.5, 29.0], "elements": "Si O O O O O Si Si Si O O Si O O O O Si O Si O O Si Si O O O Si O O Si O O Si Si O Si O Si O O Si Si Si O O O O O Si O O O O O O O O O Si O O O Si O Si O Si O O O Si O Hf Hf Hf O O O O O O O O O O O O Hf Hf Hf O O Hf Hf Hf O Hf Hf O Hf Hf O O O O O Hf O O O Hf Hf O Hf O O O Hf O Hf O O O O O O O O Hf O O O O O O Hf Hf Hf O Hf O O O O Th Po O O O Th O Th Po Th O O Po O O O O O O O O O Po O", "tags": "111000101110100101011000000101000111100011001001010100101011011010010101222211222112211111121122212121211122111121112212211112222212212122211122111111111111111111111111", "positions_angstrom": [[9.913, 6.499, 10.653], [9.027, 5.465, 9.735], [7.41, 9.409, 9.66], [1.648, 9.165, 5.452], [3.771, 7.743, 5.074], [7.476, 1.032, 5.715], [10.078, 2.627, 13.489], [8.667, 5.42, 8.129], [6.882, 8.245, 16.594], [8.738, 3.572, 13.521], [7.288, 5.406, 12.236], [5.131, 8.196, 5.861], [5.287, 10.517, 12.583], [7.151, 5.95, 8.009], [3.136, 3.356, 7.018], [10.023, 6.21, 12.283], [9.757, 3.975, 6.106], [6.651, 1.473, 14.319], [4.71, 3.02, 6.99], [4.054, 1.679, 10.769], [2.054, 4.47, 9.034], [0.182, 9.459, 6.068], [2.316, 7.725, 5.771], [6.136, 0.165, 7.738], [9.752, 8.157, 5.731], [8.655, 4.036, 7.295], [6.038, 0.501, 6.178], [2.853, 10.072, 11.926], [9.465, 2.635, 5.301], [2.331, 5.706, 10.05], [4.958, 1.707, 6.052], [1.26, 6.576, 5.352], [10.224, 6.617, 5.916], [4.23, 0.145, 11.34], [4.373, 9.51, 18.089], [5.335, 2.467, 10.097], [3.667, 4.144, 15.492], [5.891, 5.716, 7.02], [1.317, 1.88, 8.319], [0.708, 3.971, 6.823], [6.204, 10.411, 9.315], [3.375, 3.06, 16.682], [0.189, 0.71, 8.478], [9.818, 6.382, 7.488], [1.38, 8.074, 12.406], [0.458, 9.828, 7.644], [9.933, 0.17, 5.352], [6.53, 1.33, 10.085], [9.016, 1.282, 6.069], [0.388, 3.074, 14.873], [6.062, 6.858, 5.846], [10.416, 0.336, 10.005], [9.345, 1.273, 7.689], [4.539, 5.926, 7.911], [3.338, 7.017, 9.712], [2.402, 7.455, 7.381], [9.353, 8.006, 10.491], [9.585, 5.311, 5.178], [5.144, 0.932, 13.931], [6.17, 6.929, 17.34], [4.741, 8.423, 7.432], [3.181, 8.594, 14.292], [2.189, 9.261, 13.177], [5.104, 2.772, 8.534], [0.708, 6.863, 13.265], [5.697, 9.625, 5.355], [1.774, 3.389, 7.888], [9.589, 9.835, 19.234], [5.662, 4.224, 6.42], [3.037, 5.034, 11.315], [3.788, 7.325, 8.188], [10.447, 7.63, 14.48], [4.684, 4.765, 23.257], [8.184, 10.017, 23.275], [6.434, 2.1, 22.16], [8.184, 0.985, 21.882], [6.319, 2.306, 20.051], [2.802, 7.628, 19.836], [6.435, 8.723, 23.644], [4.685, 3.512, 21.672], [8.187, 8.766, 21.69], [0.336, 2.327, 17.676], [9.587, 1.087, 13.379], [6.432, 5.912, 23.689], [6.43, 0.666, 23.696], [4.656, 5.096, 13.256], [8.146, 1.525, 18.27], [9.707, 9.94, 14.552], [4.683, 7.715, 18.889], [8.249, 8.32, 19.477], [3.505, 7.251, 17.054], [4.684, 0.984, 21.875], [7.54, 5.272, 17.139], [2.22, 6.007, 18.286], [4.683, 10.019, 23.272], [1.183, 0.986, 21.876], [1.184, 4.766, 23.262], [8.13, 3.112, 19.522], [4.686, 8.764, 21.688], [9.951, 0.552, 17.686], [8.182, 4.764, 23.26], [2.68, 1.676, 16.243], [2.934, 0.669, 23.693], [9.948, 2.308, 20.098], [9.205, 5.463, 15.866], [2.325, 3.864, 17.669], [2.935, 7.354, 22.169], [9.93, 3.473, 23.635], [4.207, 2.164, 13.517], [1.216, 10.188, 14.065], [4.813, 3.624, 19.502], [10.148, 7.288, 16.528], [9.937, 8.725, 23.645], [1.214, 3.115, 19.474], [9.05, 4.172, 18.021], [4.117, 5.5, 19.029], [8.184, 6.24, 21.877], [9.933, 2.103, 22.164], [9.966, 7.541, 20.142], [9.935, 7.356, 22.17], [2.936, 5.913, 23.69], [4.741, 0.341, 15.385], [8.655, 7.004, 17.946], [4.718, 2.704, 17.592], [3.058, 2.538, 19.994], [2.935, 3.473, 23.628], [1.179, 3.512, 21.678], [9.935, 0.668, 23.697], [2.934, 2.102, 22.158], [8.183, 3.513, 21.675], [6.407, 7.62, 19.988], [9.934, 5.913, 23.69], [1.185, 6.237, 21.876], [8.558, 9.039, 13.05], [1.184, 8.763, 21.688], [10.568, 4.067, 16.586], [1.184, 10.02, 23.271], [6.434, 7.355, 22.168], [6.432, 3.471, 23.629], [0.986, 8.865, 19.616], [0.124, 9.468, 16.38], [8.727, 0.563, 15.972], [4.685, 6.238, 21.871], [2.934, 8.725, 23.642], [6.587, 1.099, 16.776], [8.858, 9.878, 11.045], [1.097, 5.783, 16.536], [8.258, 8.143, 15.671], [1.469, 10.441, 18.439], [2.598, 3.724, 13.289], [7.13, 3.377, 16.101], [2.805, 9.96, 16.558], [6.813, 3.637, 14.072], [4.39, 6.749, 15.033], [6.665, 5.692, 15.088], [5.778, 8.513, 15.464], [5.407, 5.751, 11.516], [1.004, 7.709, 18.011], [5.733, 3.736, 10.966], [0.925, 6.436, 10.166], [1.817, 5.833, 13.781], [4.832, 9.843, 10.031], [7.189, 9.351, 17.754], [0.893, 5.009, 19.352], [6.668, 4.472, 18.817], [0.672, 3.021, 12.375], [7.755, 6.998, 13.634], [5.864, 7.458, 12.969]]}, "run_times": ["melt and quench of 2 cells with the learned potential PET-MAD, 64 runs (168 atoms): 4,283 to 6,099 s each on 4 vCPUs (AMD EPYC).", "r²SCAN relaxation, 128 runs (168 atoms): 510 to 3,477 s each on 16 vCPUs (AMD EPYC, Intel Xeon).", "HSE06 single point, 4 runs (168 atoms): 760 to 1,526 s each on 16 vCPUs (AMD EPYC, Intel Xeon)."]}